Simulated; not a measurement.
{"formula": "ZrNbHgC", "space_group": "P-3m1", "property": "electric field gradients and quadrupole couplings", "method": {"name": "r²SCAN", "program": "dft", "known_error": "These runs use's own PAW data, which differ from the ground state's."}, "notes": ["The gradients are for atoms at rest. Vzz is the tensor's principal value of largest size. A coupling is the size of eQVzz/h, for the isotope's tabulated quadrupole moment Q (Stone, IAEA, INDC(NDS)-0833, 2021). A site's number counts its element's sites in the structure's order.", "Spin–orbit coupling is left out, which can move the gradients at and beside Hg. In our tests it moved some heavy elements' by next to nothing, and Bi's in Bi₂Se₃ by over half.", "We haven't compared a gradient at Hg with measurement, so the known error doesn't cover it."], "caution": "Some of these results are doubtful; see the notes after them.", "structure": {"cell": {"a": 3.296, "c": 14.399}, "sites": [["Zr", "2d", "1/3", "2/3", 0.0876], ["Nb", "2d", "1/3", "2/3", 0.4242], ["Hg", "2d", "1/3", "2/3", 0.7413], ["C", "1a", 0, 0, 0], ["C", "1b", 0, 0, 0.5]], "relaxed_in": "r²SCAN", "starting_structure": "a calculated one, made by putting other elements into a structure from the Materials Project or the Crystallography Open Database and relaxing it with the learned potential PET-OMat"}, "values": {"sites": {"Zr": {"Vzz_1e21_V_per_m2": 4.6, "asymmetry": 0.0, "isotope": "91Zr", "quadrupole_coupling_size_MHz": 19.6, "highest_NQR_line_MHz": 5.87}, "Nb": {"Vzz_1e21_V_per_m2": 4.52, "asymmetry": 0.0, "isotope": "93Nb", "quadrupole_coupling_size_MHz": 35.0, "highest_NQR_line_MHz": 5.83}, "Hg": {"Vzz_1e21_V_per_m2": -54.7, "asymmetry": 0.0, "Vzz_axis": "along c", "isotope": "201Hg", "quadrupole_coupling_size_MHz": 512, "highest_NQR_line_MHz": 256}, "C1": {"Vzz_1e21_V_per_m2": 0.2, "asymmetry": 0.0}, "C2": {"Vzz_1e21_V_per_m2": -0.19, "asymmetry": 0.0}}}, "ground_state": {"method": "r²SCAN", "program": "dft", "energy_above_hull_meV_per_atom": 42, "magnetic_order": "none"}, "notes_on_the_results": {"notes": ["At Zr, Nb, C1 and C2, a coarser mesh of k-points may change the gradient by up to a quarter, or by 0.04 × 10²¹ V/m² where it is small."]}, "run_times": {"this_property": ["r²SCAN single point with electric field gradients (8 atoms, 3,750 k-points): 2.7 min on 4 vCPUs (Intel Xeon).", "r²SCAN single point with electric field gradients on a coarser k-mesh as a check (8 atoms, 1,805 k-points): 56 s on 4 vCPUs (Intel Xeon).", "Together these used 14 vCPU-minutes."]}}